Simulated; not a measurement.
{"formula": "VCo", "space_group": "Pm-3m", "property": "relaxed structure and formation energy", "method": {"name": "r²SCAN", "program": "dft", "known_error": "On magnetic metals in our tests, it missed measured formation enthalpies by 0.08 eV per atom and volumes by 2% on average. Its competing phases and elements may have used one too. Put on one zero, their energies agreed within 0.13 meV per atom in nine of ten, but about one magnetic run in fifty ended in another state."}, "notes": ["A learned potential took the relaxation's first steps, and DFT finished it. No distortion of lower symmetry was looked for, except any that an order of spins or orbitals brings, so the crystal may be unstable against one.", "The hull is built from a list of measured and predicted phases of these elements, in the same method. Most of those were relaxed by a learned potential and then loosely by DFT, which in a few left the potential's cell as it was.", "In our tests the cohesive energies of 22 transition metals missed by 0.4 eV per atom on average, and a compound carries its elements' errors in proportion.", "The states at the Fermi level are averaged over about 0.1 eV.", "The formation energy is relative to bcc V and ferromagnetic fcc Co (lower in r²SCAN than its usual form).", "The relaxed crystal is itself among the listed phases, one from the Materials Project.", "r²SCAN puts the magnetic metals Cr, Fe and Co too low in energy beside many of their compounds, so one that has been made can seem unstable, most of all where that element is among its competing phases. In our tests, the formation energies of CoSb, Co₂P, Zr₂Co, HfCo₂, FeGe, FeSi and Cr₃Si lay about 0.1 to 0.2 eV per atom above measured ones, but those of Pt's alloys with Cr or Fe (CrPt₃, FePt, FePt₃ and Fe₃Pt) lay about as far below.", "r²SCAN can give a metal moments that are too large, or that the real one lacks, and can choose the wrong order."], "structure": {"cell": {"a": 2.889}, "sites": [["V", "1a", 0, 0, 0], ["Co", "1b", 0.5, 0.5, 0.5]], "relaxed_in": "r²SCAN", "before_relaxation": {"source": "a calculated one from the Materials Project", "space_group": "Pm-3m", "cell": {"a": 2.89}, "sites": [["V", "1a", 0, 0, 0], ["Co", "1b", 0.5, 0.5, 0.5]]}}, "values": {"formation_energy_eV_per_atom": -0.155, "energy_above_hull_meV_per_atom": 0, "cohesive_energy_eV_per_atom": 4.85, "band_gap_eV": 0.0, "states_at_fermi_level_per_eV_per_atom": 0.42, "unenhanced_sommerfeld_coefficient_mJ_per_K2_per_mol_of_atoms": 1.0, "density_g_per_cm3": 7.57, "volume_Å3_per_atom": 12.05, "magnetic_order": "ferromagnetic", "kind_of_order_is_decided_in_this_method": true, "net_moment_μB_per_formula_unit": 1.97, "dimensions_of_bonding": 3, "is_polar": false, "nearest_neighbours_Å": {"V–Co": 2.5}, "neighbours": {"V": "8 Co at 2.50 Å and 6 V at 2.89 Å", "Co": "8 V at 2.50 Å and 6 Co at 2.89 Å"}, "lowest_mixture_of_other_formulas": [{"formula": "V3Co", "space_group": "Pm-3n", "share_of_atoms": 0.667, "formation_energy_eV_per_atom": -0.16, "structure_is_from": "the Materials Project"}, {"formula": "Co", "share_of_atoms": 0.333}], "energy_above_that_mixture_meV_per_atom": -48}, "notes_on_the_results": {"notes": ["Learned potentials relaxed some other structures of this formula and put them higher, and DFT didn't calculate them. The nearest are in space groups Cmcm, R-3m and P4/mmm, and are estimated to lie about 65, 100 and 110 meV per atom higher."]}, "run_times": {"relaxation_and_ground_state": ["r²SCAN single point, 9 runs: from 4 s (2 atoms, 500 k-points, spin-polarised) to 17 s (8 atoms, 864 k-points, spin-polarised, light settings) on 4 vCPUs (AMD EPYC), summing to 80 s.", "r²SCAN single point, 2 runs (8 atoms, spin-polarised): 6 s (864 k-points, light settings) and 15 s (2,048 k-points) on 16 vCPUs (AMD EPYC).", "r²SCAN relaxation, 3 runs (2 atoms, spin-polarised): from 10 s (3,456 k-points, 5 steps) to 17 s (8,788 k-points, 4 steps) on 4 vCPUs (AMD EPYC), summing to 42 s.", "r²SCAN relaxation, 3 runs (spin-polarised, 6 steps): from 12 s (8 atoms, 420 k-points) to 36 s (8 atoms, 2,048 k-points) on 16 vCPUs (AMD EPYC), summing to 63 s.", "r²SCAN single point, 2 runs (spin-polarised, light settings): 4 s (2 atoms, 3,456 k-points) and 47 s (8 atoms, 864 k-points) on 4 vCPUs (AMD EPYC).", "r²SCAN single point with band energies (2 atoms, 8,192 k-points, bands at 288 k-points, spin-polarised): 11 s on 4 vCPUs (AMD EPYC).", "Together these used 35 vCPU-minutes."]}}